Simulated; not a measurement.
{"formula": "Zn4TeSe3", "space_group": "P-43m", "property": "phonon-limited carrier mobility", "of": {"carriers": "holes"}, "method": {"name": "Iterated Boltzmann equation with all phonons and electron–phonon matrix elements in PBEsol at the structure given, dipoles and quadrupoles included, on bands that our own script fitted to HSE06's, with spin–orbit coupling in the bands but not in the permittivities", "program": "ABINIT 10.8.3, and our DFT code for HSE06's bands", "known_error": "It leaves out defects, dopants and two-phonon scattering, and in our tests on ten mobilities it gave 0.7 to 3.2 times the measured value, and typically 1.7 times."}, "notes": ["The mobility is the ordered model's. Order can split the bands' edges, and scattering by disorder is left out, so the disordered alloy's may be several times lower.", "The permittivities are PBEsol's, with its gap widened by 1.13 eV, as much as HSE06 widens it between PBEsol's edges. 1/ε∞ − 1/ε₀, together with the polar phonons' energy, sets how strongly those of long wavelength scatter. The polar phonons that scatter most may lie below the highest. At shorter wavelengths the scattering keeps more of PBEsol's own screening.", "The remaining notes are on the crystal's structure and ground state.", "The gap in r²SCAN+rVV10 is typically 20 to 30% too narrow, by our tests.", "With spin–orbit coupling a gap in r²SCAN+rVV10 is usually too narrow, so it needn't be nearer the real one than the gap without."], "values": {"drift_mobility_300K_cm2_per_V_s": 95, "weighted_mobility_300K_cm2_per_V_s": 80, "diffusion_coefficient_300K_cm2_per_s": 2.5, "momentum_relaxation_time_300K_fs": 32, "acoustic_branches_share_of_resistance_to_nearest_5_percent": 10, "conductivity_mass_300K_in_electron_masses": 0.59, "density_of_states_mass_of_all_valleys_300K_in_electron_masses": 0.9, "effective_density_of_states_300K_1e19_per_cm3": 2.1, "modelled_seebeck_coefficient_at_1e18_per_cm3_300K_microvolt_per_K": 440, "modelled_highest_power_factor_300K_microwatt_per_cm_K2": 11, "electronic_permittivity": 6.6, "static_permittivity": 9.5, "highest_phonon_energy_meV": 30}, "structure": {"cell": {"a": 5.754}, "sites": [["Zn", "4e", 0.2591, 0.2591, 0.2591], ["Te", "1a", 0, 0, 0], ["Se", "3c", 0, 0.5, 0.5]], "relaxed_in": "r²SCAN+rVV10", "starting_structure": "an ordered model of a disordered alloy, made by putting other elements into a structure from the Materials Project or the Crystallography Open Database and relaxing it with the learned potential PET-OMat"}, "ground_state": {"method": "r²SCAN+rVV10", "program": "our DFT code", "energy_above_hull_meV_per_atom": 20, "magnetic_order": "none"}, "notes_on_the_results": {"notes": ["The holes lie in one valley at Γ. The band's next maximum is 0.55 eV further from the gap, in one valley at R. The band nearest the gap holds 93% of the holes, and the next bands hold the rest.", "The Seebeck coefficient and the power factor are from a model with these carriers alone, in which the conductivity is a power of the energy, fitted to the Boltzmann equation's solution. The power factor is the highest within the doping that the model covers, at about 3 × 10¹⁹ per cm³. The model leaves out scattering by dopants, screening by their carriers, and phonon drag. In our tests on 19 samples of seven crystals, within the doping that it covers, the model gave 0.3 to 1.4 times the measured Seebeck coefficients, and typically 0.8 times. It gave 1.2 to 6 times four measured power factors.", "With PBEsol's own bands (conductivity mass 0.62 mₑ) and electronic permittivity (8.1), the mobility would be about 1.3 times as high. With a third as many wavevectors for the carriers, the mobility changes by under 2%.", "A first run, on a mesh of 38×38×38 wavevectors for the carriers, gave 98 cm²/(V s). Since its power factor was 10 μW/(cm K²), against 13 with a third as many, a second run was made on 56×56×56, and the other numbers here are from that."]}, "run_times": {"this_property": ["ABINIT, PBEsol search for band valleys with its ground state (8 atoms, bands with spin–orbit coupling): 36 min on 32 vCPUs (AMD EPYC).", "ABINIT, PBEsol DFPT electron–phonon coupling with its ground state and iterative Boltzmann mobilities, 2 runs (8 atoms, 3×3×3 q-mesh, bands with spin–orbit coupling): 4.8 h (k-meshes up to 38×38×38 near the band edge) and 7.7 h (k-meshes up to 56×56×56 near the band edge) on 60 vCPUs."]}}